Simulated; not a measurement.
{"formula": "CsDyMgCl6", "space_group": "P312", "property": "effective masses", "method": {"name": "r²SCAN+rVV10 without spin–orbit coupling or phonons, as the bare bands' conductivity masses, averaged over each edge's carriers at 300 K", "program": "Our DFT code and BoltzTraP2 26.3.1"}, "notes": ["A carrier's mass is the harmonic mean over directions.", "The distance to the next band is the least at one k-point, among the states within 0.1 eV of the edge.", "Real 4f levels, which are left out, can lie within the gap, and then take the place of a band edge.", "Values are capped at 50 mₑ. A heavier mass is only rough, and the interpolation's noise can make it far too light.", "The remaining notes are on the crystal's structure and ground state.", "Dy is calculated as trivalent, with its 4f electrons held in the core, so their moment and levels are left out. Its PAW file is pslibrary's, regenerated with an added f projector that was set by agreement with VASP.", "The gap in r²SCAN+rVV10 is usually too narrow, but the 4f levels that are left out, above all Pr's and Tb's, can really lie inside a wide gap, and make the real one narrower still."], "caution": "Some of these results are doubtful; see the notes after them.", "values": {"electron_mass_mₑ": 3.0, "electron_masses_by_direction_mₑ": {"in the ab plane": 2.2, "along c": 11}, "electron_density_of_states_mass_mₑ": 4.2, "effective_density_of_conduction_states_at_300_K_per_cm3": 2.2e+20, "conduction_bottom_at": "Γ", "distance_to_the_next_conduction_band_eV": 0.15, "hole_mass_mₑ": 5.2, "hole_masses_by_direction_mₑ": {"in the ab plane": 3.5, "along c": "over 50"}, "hole_density_of_states_mass_mₑ": 12, "effective_density_of_valence_states_at_300_K_per_cm3": 1e+21, "valence_top_at": "L", "distance_to_the_next_valence_band_eV": 0.0}, "structure": {"cell": {"a": 6.684, "c": 7.653}, "sites": [["Cs", "1a", 0, 0, 0], ["Dy", "1d", "1/3", "2/3", 0.5], ["Mg", "1f", "2/3", "1/3", 0.5], ["Cl", "6l", 0.3801, 0.014, 0.3076]], "relaxed_in": "r²SCAN+rVV10", "starting_structure": "a calculated one from the Alexandria database"}, "ground_state": {"method": "r²SCAN+rVV10", "program": "our DFT code", "energy_above_hull_meV_per_atom": 43, "magnetic_order_without_4f_moments": "none"}, "notes_on_the_results": {"notes": ["Holes, whose edge lies at L: 3.55 mₑ in the ab plane and 90 along c, with a harmonic mean of 5.22. Their density-of-states mass, with all bands and valleys, is 11.9 mₑ. At the edge's own wavevector, the next band lies 0.15 eV lower. Among the states within 0.1 eV of the edge, that vertical distance falls to zero."], "on_the_method": {"known_error": "We have no test on bands as narrow as its electrons' and holes', whose masses depend strongly on the functional, and whose real carriers often hop as small polarons."}}, "run_times": {"this_property": ["Our DFT code, r²SCAN+rVV10 single point with band energies (9 atoms, 48 k-points, bands at 33 k-points): 17 s on 4 vCPUs (Intel Xeon).", "Our DFT code, r²SCAN+rVV10 single point with band energies, 4 runs (9 atoms, 48 k-points): from 12 s (bands at 183 k-points) to 33 s (bands at 320 k-points) on 16 vCPUs (Intel Xeon), summing to 81 s.", "BoltzTraP2, band interpolation and Boltzmann transport (9 atoms, 12 bands, 271 irreducible k-points): 6 s on 4 vCPUs (AMD EPYC).", "Together these used 23 vCPU-minutes."]}}